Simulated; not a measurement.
{"formula": "Tl2Tm2PaSe6", "space_group": "C2/m", "property": "refractive index and optical absorption", "method": {"name": "r²SCAN+rVV10 by independent particles, moved to HSE06's gap, without excitons, local fields, phonons or spin–orbit coupling", "program": "our DFT code", "known_error": "We have no test on magnets or with 4f electrons held in the core, and in our tests on 54 other crystals with direct gaps over 1.2 eV, it missed the refractive index measured below the gap by 3% on average."}, "notes": ["Spin–orbit coupling, which is left out, splits a partly filled f shell, and may change the gap and this spectrum markedly.", "The onsets share the error of HSE06's gap. We have no test on such magnets, and in our tests on four magnetic dioxides of actinides HSE06 missed the measured gap by 0.3 eV on average.", "Coordinates of k are in the reciprocal axes of the conventional cell.", "The remaining notes are on the crystal's structure and ground state.", "Few compounds of Pa have been made, so a missing competing phase is likelier than usual.", "Tm is calculated as trivalent, with its 4f electrons held in the core, so their moment and levels are left out. Its PAW file is pslibrary's, regenerated with an added f projector that was set by agreement with VASP.", "Tm's empty 4f level may really lie below the conduction band, and narrow the gap.", "A partly filled 5f shell has several states in r²SCAN, and a calculation can end in one that is up to 0.1 eV per atom above the lowest, with another gap and another ranking of the magnetic orders.", "r²SCAN puts the filled 5f levels of protactinium too high and the empty ones too low, so the real gap may be much wider than r²SCAN's.", "With spin–orbit coupling a gap in r²SCAN+rVV10 is usually too narrow, so it needn't be nearer the real one than the gap without.", "The ground state's values with spin–orbit coupling are our DFT code's without it, plus the changes that VASP finds in r²SCAN, since our DFT code can't add it with our PAW files that hold 4f electrons in the core.", "r²SCAN+rVV10 can choose the wrong magnetic order, or give one to a crystal that really has none."], "caution": "The crystal's structure or ground state is in some doubt; see the notes after the results.", "structure": {"cell": {"a": 7.079, "b": 12.301, "c": 8.07, "beta": 107.03}, "sites": [["Tl", "4g", 0, 0.1657, 0], ["Tm", "4h", 0, 0.3329, 0.5], ["Pa", "2c", 0, 0, 0.5], ["Se", "4i", 0.2699, 0, 0.2962], ["Se", "8j", 0.2359, 0.1684, 0.7034]], "relaxed_in": "r²SCAN+rVV10", "starting_structure": "a calculated one from the Alexandria database"}, "values": {"refractive_index_at_long_wavelengths": 2.43, "electronic_permittivity": 5.89, "refractive_index_at_589_nm": 2.6, "refractive_index_at_589_nm_by_polarisation": {"nearly perpendicular to the ab plane": 2.54, "at 3° from a": 2.62, "along b": 2.65}, "birefringence_at_long_wavelengths": 0.037, "birefringence_at_589_nm": 0.11, "abbe_number": null, "onset_of_direct_absorption_at_1_per_μm_eV": 2.23, "onset_above_band_gap_eV": 0.06, "onset_of_direct_absorption_at_10_per_μm_eV": 4.29, "direct_absorption_at_589_nm_per_μm": 0, "efficiency_of_an_ideal_solar_cell_0.5_μm_thick_by_direct_absorption_percent": 12.9}, "ground_state": {"method": "r²SCAN+rVV10", "program": "our DFT code", "energy_above_hull_meV_per_atom": 24, "magnetic_order_without_4f_moments": "ferromagnetic", "kind_of_order_is_decided_in_this_method": false}, "notes_on_the_results": {"notes": ["Every transition is moved up by 1.41 eV, which makes the least direct gap 2.18 eV, as in HSE06. That is also its band gap, to within 0.02 eV.", "The transition across r²SCAN+rVV10's least direct gap, at a point near k = (0.14, 1, −0.28), is weak: its Kane energy 2|p|²/m is 0.01 eV, as a mean over polarisations. The first transition at that point whose mean Kane energy is 1 eV or more lies 2.28 eV higher.", "Some polarisation reaches 1 per μm at 2.21 eV, and at 2.34 eV all of them do, a spread of 0.12 eV. The first polarisation lies nearly perpendicular to the bc plane and the last nearly perpendicular to the ab plane, 61° apart.", "Up to 9 eV, the mean ε₂, smoothed by 0.1 eV, has peaks of 0.74 at 2.4 eV and 11 at 6.4 eV.", "The mean index rises by 0.0055 from 656 to 486 nm, for an Abbe number of 290.4, which doesn't count, since the crystal absorbs at or near those wavelengths.", "Sunlight (AM1.5G) offers 11.2 mA/cm² above the band gap of 2.17 eV, of which a film 500 nm thick on a mirror, with no reflection at its front, absorbs 7.6. With only the radiative loss of a perfect absorber with that gap, a film's efficiency would be 12.9%. That is as uncertain as the absorption near the edge.", "The shift exceeds the gap that it corrects, so the strength of the absorption near the edge is uncertain. Where that absorption is strong, the index is uncertain too, even at long wavelengths. In a magnet one shift for all transitions is crude, and those within an ion's own shell, which colour many such crystals, are missing. With Tl and Pa, spin–orbit coupling could lower the edge by anything from almost nothing to about 1.2 eV, and no value from this spectrum is corrected for that. If p, d or f levels of Tl and Pa form a band edge, spin–orbit coupling mixes them, which can brighten a weak or forbidden transition, though not one that parity forbids, and can shrink the spread between polarisations. The 4f electrons of Tm are held in the core, so every transition from or to them is missing, and the real crystal can absorb light below these onsets. r²SCAN+rVV10 misplaces the f levels of Pa, so the transitions from or to them are unreliable.", "The remaining notes are on the crystal's structure and ground state.", "The ground state's moments on protactinium are the spins alone, without the orbital moments that spin–orbit coupling brings. The real moments on protactinium, and their order, may be quite different, or they may vanish.", "The magnetic order is undecided, since the lowest states are too close to rank with confidence.", "The ground state's band edges weren't searched for again with spin–orbit coupling, so its gap with that may be too wide."]}, "run_times": {"this_property": ["Our DFT code, HSE06 single point with band energies, 2 runs (11 atoms, 3×3×3 k-mesh, bands at 6 k-points, spin-polarised): 3.4 to 5.0 min each on 16 vCPUs (AMD EPYC).", "Our DFT code, PBEsol+U single point, 2 runs (11 atoms, 8 k-points, spin-polarised): 7 to 24 s each on 4 vCPUs (AMD EPYC).", "Our DFT code, PBEsol+U search for the lowest filling of the orbitals (11 atoms, 8 k-points, spin-polarised, light settings): 13 s on 4 vCPUs (AMD EPYC).", "Our DFT code, r²SCAN+rVV10 single point with independent-particle optics, 2 runs (11 atoms, 108 k-points, spin-polarised): 39 s (1 k-point for the optics, 40 empty bands) and 5.5 min (81 empty bands, k·p interpolation between the k-points) on 16 vCPUs (AMD EPYC).", "Together these used 3.9 vCPU-hours."]}}